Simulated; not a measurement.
{"formula": "MgMnNi2C", "space_group": "P4/mmm", "property": "orbital make-up of the electronic states", "method": {"name": "r²SCAN, with Löwdin's projections of the states", "program": "our DFT code", "known_error": "In our tests on 61 crystals, our DFT code and VASP agreed within 0.05 eV on a centre and 1 point on a share nine times in ten, but another choice of orbitals often changes a share by 10 to 60% of itself, and typically moves a centre by 0.1 eV, or by 0.3 for an early metal's d and 0.7 for a metal's p."}, "notes": ["Our DFT code projects the states on free atoms' orbitals, made orthogonal by Löwdin's method, and our own script averages over energy, so counts and shares are approximate.", "A shell's centre is the mean energy of the middle 80% of its filled states, over all its element's atoms, and its marks are the means around their 10% and 90% points. Its count includes its share of the bonds, so a formally empty shell has one too.", "Energies are from the Fermi level, and states are counted down to −12 eV, or −17 for C 2p. A shell may have gaps between its marks, so its centre is a mean and needn't be a level. Weight in a distant band can pull a mark far out, and the centre too.", "Densities of states are of both spins, and are converged to about 5%, except beside narrow peaks and in dips. Those at the Fermi level are averaged over about 0.1 eV, so beside a steep edge they take in its tail.", "The rest of the states lies in shells that aren't named, such as most elements' outer s, or in no orbital, as between the atoms. Most metals' empty p shells aren't projected on, so their neighbours' counts and shares take in part of that weight.", "The remaining notes are on the crystal's structure and ground state.", "r²SCAN can give a metal moments that are too large, or that the real one lacks, and can choose the wrong order."], "structure": {"cell": {"a": 3.862, "c": 3.829}, "sites": [["Mg", "1a", 0, 0, 0], ["Mn", "1c", 0.5, 0.5, 0], ["Ni", "2e", 0, 0.5, 0.5], ["C", "1d", 0.5, 0.5, 0.5]], "relaxed_in": "r²SCAN", "starting_structure": "a calculated one from the Alexandria database"}, "values": {"filled_shells": {"Mn 3d": {"electrons_per_atom": 5.7, "centre_eV": -2.91, "lower_mark_eV": -5.2, "upper_mark_eV": -1.1}, "Ni 3d": {"electrons_per_atom": 8.8, "centre_eV": -2.09, "lower_mark_eV": -4.1, "upper_mark_eV": -0.8}, "C 2p": {"electrons_per_atom": 3.6, "centre_eV": -5.3, "lower_mark_eV": -7.0, "upper_mark_eV": -1.9}}, "states_at_the_fermi_level_per_eV_per_atom": 0.31, "mean_states_per_eV_per_atom_in_ranges_from_the_fermi_level": {"−1.5 to 0 eV": 0.91, "−0.3 to 0 eV": 0.52, "0 to 0.3 eV": 0.29, "0 to 1.5 eV": 0.55}, "shares_at_the_fermi_level_percent": {"Ni 3d": 48, "Mn 3d": 22, "C 2p": 14, "the rest": 16}, "states_at_the_fermi_level_per_eV_per_atom_of_its_element": {"Mn 3d": 0.34, "Ni 3d": 0.38, "C 2p": 0.22}}, "ground_state": {"method": "r²SCAN", "program": "our DFT code", "energy_above_hull_meV_per_atom": 80, "magnetic_order": "antiferromagnetic"}, "notes_on_the_results": {"notes": ["Within 1.5 eV of the Fermi level the density of states, per eV and atom and averaged over about 0.1 eV, is highest (2.41) at the lower end of that range. Within 1.5 eV of the Fermi level it is lowest (0.19) at +0.60 eV."]}, "run_times": {"this_property": ["Our DFT code, r²SCAN single point with density of states (10 atoms, 441 k-points, 2,448-point k-mesh for the density of states, spin-polarised): 22 s on 16 vCPUs (AMD EPYC)."]}}